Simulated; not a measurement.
{"formula": "TlCuSbSe3", "space_group": "P2_1/m", "property": "electric field gradients and quadrupole couplings", "method": {"name": "r²SCAN+rVV10", "program": "dft", "known_error": "In our tests on 74 crystals, 83 quadrupole couplings of various elements lay typically 10% from the measured ones, and within 25% four times in five, though small ones can be far off."}, "notes": ["The gradients are for atoms at rest. Vzz is the tensor's principal value of largest size. A coupling is the size of eQVzz/h, for the isotope's tabulated quadrupole moment Q (Stone, IAEA, INDC(NDS)-0833, 2021). A site's number counts its element's sites in the structure's order.", "Spin–orbit coupling is left out, which can move the gradients at and beside Tl and Sb. In our tests it moved some heavy elements' by next to nothing, and Bi's in Bi₂Se₃ by over half.", "We haven't compared a gradient at Tl with measurement, so the known error doesn't cover it."], "caution": "Some of these results are doubtful; see the notes after them.", "values": {"sites": {"Tl": {"Vzz_1e21_V_per_m2": -3.77, "asymmetry": 0.04}, "Cu": {"Vzz_1e21_V_per_m2": 3.49, "asymmetry": 0.69, "Vzz_axis": "towards a neighbouring Se", "isotope": "63Cu", "quadrupole_coupling_size_MHz": 18.6, "highest_NQR_line_MHz": 10.0}, "Sb": {"Vzz_1e21_V_per_m2": 0.76, "asymmetry": 0.53, "isotope": "121Sb", "quadrupole_coupling_size_MHz": 9.98, "highest_NQR_line_MHz": 2.85}, "Se1": {"Vzz_1e21_V_per_m2": -16.7, "asymmetry": 0.26}, "Se2": {"Vzz_1e21_V_per_m2": 5.96, "asymmetry": 0.21}, "Se3": {"Vzz_1e21_V_per_m2": -12.0, "asymmetry": 0.49}}}, "structure": {"cell": {"a": 9.004, "b": 3.949, "c": 9.072, "beta": 107.05}, "sites": [["Tl", "2e", 0.1905, 0.25, 0.2326], ["Cu", "2e", 0.0716, 0.25, 0.5718], ["Sb", "2e", 0.669, 0.25, 0.1449], ["Se", "2e", 0.1127, 0.25, 0.8579], ["Se", "2e", 0.5448, 0.25, 0.823], ["Se", "2e", 0.7872, 0.25, 0.4693]], "relaxed_in": "r²SCAN+rVV10", "starting_structure": "a calculated one from the Alexandria database"}, "ground_state": {"method": "r²SCAN+rVV10", "program": "dft", "energy_above_hull_meV_per_atom": 28, "magnetic_order": "none"}, "notes_on_the_results": {"notes": ["By Löwdin's projections, Cu's d orbitals hold 9.73 electrons, and dxy + dx²−y² − (dxz + dyz)/2 − dz² is +0.08, with z along the axis of Vzz. These counts move charge from anions to cations, so they compare only between sites with like neighbours, and to about 0.03 electron. A positive imbalance makes Vzz more positive, but uneven p orbitals, which aren't counted, often outweigh it.", "At Tl, Sb, Se1, Se2 and Se3, a coarser mesh of k-points may change the gradient by up to a quarter, or by 0.04 × 10²¹ V/m² where it is small."]}, "run_times": {"this_property": ["r²SCAN+rVV10 single point with electric field gradients, 2 runs (12 atoms): 28 s (320 k-points) and 31 s (560 k-points) on 16 vCPUs (Intel Xeon).", "r²SCAN+rVV10 single point (12 atoms, 320 k-points): 38 s on 16 vCPUs (Intel Xeon).", "Together these used 26 vCPU-minutes."]}}